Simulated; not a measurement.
{"formula": "BeSiN2", "space_group": "I-42d", "property": "point defect", "of": {"defect": "interstitial H"}, "method": {"name": "DD-RSH-CAM supercell at one k-point, with the atoms held where r²SCAN left them after a search in PBEsol, and corrected for its size", "program": "VASP 6.6.1, with our DFT code for the band gap and the permittivities, and pydefect 0.10.1 for the correction", "known_error": "Hydrogen's levels were 0.13 eV from measured ones on average in eight semiconductors, though in wide gaps it came out deep where a shallow state is also seen."}, "notes": ["Charges from +1 to −1 were calculated, in a supercell of 96 atoms whose images lie 9.5 Å apart. There, at one mean-value k-point, away from Γ, VASP relaxed ten defect structures with PBEsol, and then, with r²SCAN, the best at each charge that the defect held. A relaxation stops, often at its first step in the second functional, once it is predicted to gain under 4 meV more in the first or 8 meV in the second, and that gain is counted. One that runs out of steps may have up to 50 meV left. The size correction (after Kumagai and Oba) uses a static permittivity of 8.2 to 8.4 by axis.", "VASP then ran DD-RSH-CAM on four of the defect's structures and on the perfect cell, with the atoms held. Those are the states that were stable in r²SCAN or might become so, and the hybrid hasn't tested any other charge. The valence-band top is the perfect cell's highest level, moved by r²SCAN's step from its k-point to the true top, and the gap of 5.8 eV is DD-RSH-CAM's by our DFT code. DD-RSH-CAM's share of exact exchange falls from 100% at short range to 23% at long range, which is the inverse of the crystal's electronic permittivity, and is half way between at 0.3 Å.", "Only its likeliest places were calculated, so a lower one may have been missed. Only the nearest neighbours are listed, so longer bonds may be left out.", "The remaining notes are on the crystal's structure and ground state.", "The gap in r²SCAN is typically 20 to 30% too narrow, by our tests."], "caution": "Some of these results are doubtful; see the notes after them.", "values": {"host_band_gap_eV": 5.81, "stable_charges": [1, -1], "transition_levels": [{"charges": "+1/-1", "above_valence_band_eV": 4.37, "below_conduction_band_eV": 1.44}]}, "structure": {"cell": {"a": 4.051, "c": 8.116}, "sites": [["Be", "4a", 0, 0, 0], ["Si", "4b", 0, 0, 0.5], ["N", "8d", 0.2558, 0.25, 0.125]], "relaxed_in": "r²SCAN", "starting_structure": "a calculated one from the Alexandria database"}, "ground_state": {"method": "r²SCAN", "program": "our DFT code", "energy_above_hull_meV_per_atom": 0, "magnetic_order": "none"}, "notes_on_the_results": {"notes": ["As the Fermi level rises through the gap, the defect's charge goes from +1 to −1. (+1/−1) lies 4.37 eV above the valence-band top and 1.44 eV below the conduction-band bottom. It takes more than one electron at once (negative U), and there the charge 0 lies 1.01 eV higher.", "Counting from the valence-band top, the study from r²SCAN's energies, in HSE06's gap of 4.9 eV, has (+1/−1) at 3.75 eV. That puts (+1/−1) 1.12 eV below HSE06's conduction-band bottom.", "At a charge of +1, it has 1 N at 1.04 Å. At a charge of −1, it has 2 Si at 1.61 Å and 2 Be at 1.71 Å.", "Another form of this crystal is 2 meV per atom lower, so this one may be unstable to a distortion that this supercell can't hold."]}, "run_times": {"this_property": ["Our DFT code, r²SCAN DFPT permittivity and Born charges with their ground state (8 atoms, 128 k-points, further k-points of its own for the field's response): 7 s on 4 vCPUs (AMD EPYC).", "Our DFT code, RPA@r²SCAN dielectric matrix at one q-point with its ground state (8 atoms, 9 k-points, 598 empty bands, 150 eV screening cutoff): 9 s on 4 vCPUs (Intel Xeon).", "Our DFT code, DD-RSH-CAM single point (8 atoms, 75 k-points): 6 s on 16 vCPUs (Intel Xeon).", "Our DFT code, DD-RSH-CAM's screened stand-in single point with band energies (8 atoms, 75 k-points, bands at 1 k-point): 9 s on 16 vCPUs (Intel Xeon).", "Our DFT code, r²SCAN single point (8 atoms, 128 k-points): 5 s on 4 vCPUs (Intel Xeon).", "Our DFT code, HSE06 single point with band energies (8 atoms, 75 k-points, bands at 1 k-point): 8 s on 16 vCPUs (Intel Xeon).", "Our DFT code, r²SCAN single point with band energies (8 atoms, 245 k-points, bands at 4 k-points): 5 s on 4 vCPUs (Intel Xeon).", "Our DFT code, r²SCAN DFPT Γ-point phonons, permittivity and Born charges with their ground state (8 atoms, 128 k-points, further k-points of its own for the field's response): 17 s on 4 vCPUs (AMD EPYC).", "pydefect, finite-size charge corrections, 15 runs: 1 to 3 s each on 4 vCPUs, summing to 33 s.", "Its runs, timed or not, include those on the perfect crystal, and the semilocal search for the defect's structures."]}}